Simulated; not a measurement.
{"formula": "Bi2CuO4", "space_group": "I4cm", "property": "electronic permittivity and Born charges", "method": {"name": "HSE06 perturbation theory, with the ions held, on the structure from r²SCAN, in its magnetic order", "program": "dft", "known_error": "In our tests of HSE06 on 15 magnetic insulators, beside four in which it gave no value or didn't finish, the electronic permittivity was typically 6% from the measured one, and no crystal's mean error was much over 10%, except in two compounds of Eu, whose values were 20 and 51% too high."}, "notes": ["The indices and the reflectance, at normal incidence, hold well below the gap and above the vibrations, and the polarisability is by Clausius and Mossotti's relation. A single permittivity is a mean over directions, and the single index and the reflectance follow from the mean electronic permittivity. The principal indices are listed lowest first, and the birefringence is their spread.", "Tensors have x along a and y in the plane of a and b, and a Born tensor is that of the atom at its site's listed position, with a row for each direction of the field.", "The structure's stability wasn't tested in HSE06.", "The values leave out spin–orbit coupling.", "The remaining notes are on the crystal's structure and ground state.", "A real form can lie above another if it is made at high pressure or temperature. DFT can also misrank two forms, as r²SCAN puts rutile above anatase, and hcp Co above bcc.", "r²SCAN binds monovalent Cu in oxides too weakly against divalent Cu and the metal, by about 0.1 eV for each Cu atom in our test against measurement. So it makes Cu₂O unstable against CuO and Cu, though the real one is stable.", "r²SCAN can choose the wrong magnetic order, or give one to a crystal that really has none."], "caution": "Some of these results are doubtful; see the notes after them.", "values": {"electronic_permittivity": 5.34, "refractive_index": 2.31, "principal_refractive_indices": [2.298, 2.317, 2.317], "birefringence": 0.019, "reflectance_below_the_gap": 0.157, "electronic_polarisability_Å3_per_formula_unit": 15.3, "electronic_permittivity_tensor": [[5.37, 0, 0], [0, 5.37, 0], [0, 0, 5.28]], "born_charges_e": [{"site": "Bi", "mean": 3.7, "tensor": [[3.34, -0.96, 0.05], [-0.96, 3.34, 0.05], [0.46, 0.46, 4.41]]}, {"site": "Cu", "mean": 2.05, "tensor": [[2.63, 0.27, 0], [-0.27, 2.63, 0], [0, 0, 0.89]]}, {"site": "O", "mean": -2.36, "tensor": [[-2.57, -0.41, -0.04], [-0.47, -2.09, -0.59], [0.54, -0.71, -2.43]]}]}, "structure": {"cell": {"a": 8.858, "c": 5.532}, "sites": [["Bi", "8c", 0.1696, 0.6696, 0], ["Cu", "4a", 0, 0, 0.2046], ["O", "16d", 0.1119, 0.1861, 0.1893]], "relaxed_in": "r²SCAN", "starting_structure": "a calculated one from the Alexandria database"}, "ground_state": {"method": "r²SCAN", "program": "dft", "energy_above_hull_meV_per_atom": 88, "magnetic_order": "antiferromagnetic"}, "notes_on_the_results": {"notes": ["Where the gap without exact exchange is narrow or closed, as it is here, HSE06's electronic permittivity can be far off. In our test on PbS, as HSE06 relaxed it, it was 24% too low.", "The remaining notes are on the crystal's structure and ground state.", "The crystal lies 88 meV per atom above another structure of this formula, a measured one (COD 1006031) in space group P4/ncc.", "Without a U, the gap in r²SCAN of a compound with moments on an open d shell can be several times too narrow."]}, "run_times": {"this_property": ["HSE06 single point (14 atoms, 45 k-points, spin-polarised): 24 s on 16 vCPUs (AMD EPYC).", "HSE06 DFPT permittivity and Born charges with their ground state (14 atoms, 45 k-points, further k-points of its own for the field's response, spin-polarised): 4.7 min on 32 vCPUs (Intel Xeon).", "Together these used 2.6 vCPU-hours."]}}